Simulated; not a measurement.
{"formula": "Ni3Te2", "space_group": "Ibam", "property": "orbital make-up of the electronic states", "method": {"name": "r²SCAN, with Löwdin's projections of the states", "program": "our DFT code", "known_error": "In our tests on 61 crystals, our DFT code and VASP agreed within 0.05 eV on a centre and 1 point on a share nine times in ten, but another choice of orbitals often changes a share by 10 to 60% of itself, and typically moves a centre by 0.1 eV, or by 0.3 for an early metal's d and 0.7 for a metal's p."}, "notes": ["Our DFT code projects the states on free atoms' orbitals, made orthogonal by Löwdin's method, and our own script averages over energy, so counts and shares are approximate.", "A shell's centre is the mean energy of the middle 80% of its filled states, over all its element's atoms, and its marks are the means around their 10% and 90% points. Its count includes its share of the bonds, so a formally empty shell has one too.", "Energies are from the Fermi level, and states are counted down to −12 eV, or −17 for Te 5s and Te 5p. A shell may have gaps between its marks, so its centre is a mean and needn't be a level. Weight in a distant band can pull a mark far out, and the centre too.", "Densities of states are of both spins, and are converged to about 5%, except beside narrow peaks and in dips. Those at the Fermi level are averaged over about 0.1 eV, so beside a steep edge they take in its tail.", "The rest of the states lies in shells that aren't named, such as most elements' outer s, or in no orbital, as between the atoms. Most metals' empty p shells aren't projected on, so their neighbours' counts and shares take in part of that weight.", "These states are calculated without spin–orbit coupling, which would split Te 5p."], "caution": "The crystal's structure or ground state is in some doubt; see the notes after the results.", "values": {"filled_shells": {"Ni 3d": {"electrons_per_atom": 8.9, "centre_eV": -1.87, "lower_mark_eV": -3.7, "upper_mark_eV": -0.8}, "Te 5s": {"electrons_per_atom": 1.8, "centre_eV": -12.62, "lower_mark_eV": -13.7, "upper_mark_eV": -7.5}, "Te 5p": {"electrons_per_atom": 4.3, "centre_eV": -4.79, "lower_mark_eV": -6.9, "upper_mark_eV": -1.7}}, "states_at_the_fermi_level_per_eV_per_atom": 0.67, "mean_states_per_eV_per_atom_in_ranges_from_the_fermi_level": {"−1.5 to 0 eV": 1.51, "−0.3 to 0 eV": 0.69, "0 to 0.3 eV": 0.61, "0 to 1.5 eV": 0.48}, "shares_at_the_fermi_level_percent": {"Ni 3d": 66, "Te 5p": 25, "Te 5s": 3, "the rest": 6}, "states_at_the_fermi_level_per_eV_per_atom_of_its_element": {"Ni 3d": 0.74, "Te 5s": 0.049, "Te 5p": 0.42}}, "structure": {"cell": {"a": 6.017, "b": 10.409, "c": 5.261}, "sites": [["Ni", "4a", 0, 0, 0.25], ["Ni", "8j", 0.1704, 0.3902, 0], ["Te", "8j", 0.2416, 0.642, 0]], "relaxed_in": "r²SCAN", "starting_structure": "a calculated one from the Alexandria database"}, "ground_state": {"method": "r²SCAN", "program": "our DFT code", "energy_above_hull_meV_per_atom": 67, "magnetic_order": "none"}, "notes_on_the_results": {"notes": ["Within 1.5 eV of the Fermi level the density of states, per eV and atom and averaged over about 0.1 eV, is highest (3.86) at the lower end of that range. Within 1.5 eV of the Fermi level it is lowest (0.31) at the upper end of that range.", "The remaining notes are on the crystal's structure and ground state.", "The crystal lies 67 meV per atom above another structure of this formula, one built by analogy with a form of Ni₃Se₂, in space group R32.", "Another structure of this formula, a measured one (COD 1533591) in space group P2_1/m, lies 53 meV per atom below the crystal."]}, "run_times": {"this_property": ["Our DFT code, r²SCAN single point with density of states (10 atoms, 8×8×8 k-mesh, 14×14×14 k-mesh for the density of states): 47 s on 16 vCPUs (Intel Xeon)."]}}